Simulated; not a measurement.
{"formula": "La2ZnIn", "space_group": "Fm-3m", "property": "magnetic moments under pressure", "method": {"name": "r²SCAN, from cells of slightly less and more volume with the shape and atoms relaxed, at 0 K", "program": "dft", "known_error": "In our tests of r²SCAN on three strongly magnetic metals, the net moment's fall with pressure was within 12% of the measured one in two of them, but three times too small in YFe₂, and in 29 crystals whose d ln m/d ln V was 1 or more, another meta-GGA found no magnetic order in half, and typically differed by a factor of two in the rest."}, "caution": "The crystal's structure or ground state is in some doubt; see the notes after the results.", "structure": {"cell": {"a": 7.762}, "sites": [["La", "8c", 0.25, 0.25, 0.25], ["Zn", "4a", 0, 0, 0], ["In", "4b", 0.5, 0.5, 0.5]], "relaxed_in": "r²SCAN", "starting_structure": "a calculated one from the Alexandria database"}, "values": {"log_moment_slope_with_log_volume": 5.59, "hydrostatic_bulk_modulus_GPa": 48.3}, "ground_state": {"method": "r²SCAN", "program": "dft", "energy_above_hull_meV_per_atom": 32, "magnetic_order": "ferromagnetic", "kind_of_order_is_decided_in_this_method": false}, "notes_on_the_results": {"notes": ["With 2% less and more volume (steps of 0.02 in ln V), and the shape and atoms relaxed, in the same magnetic order, the pressure changes by +1.00 and −0.94 GPa, which is a bulk modulus of 48.3 GPa.", "The integral of the spin density's size, which is 0.21 μB per atom, changes by −13.93% when squeezed and by +8.42% when stretched, so d ln m/d ln V is 5.59. The net moment changes by −0.089 and +0.050 μB per formula unit.", "The remaining notes are on the crystal's structure and ground state.", "Another structure of this formula, one from Alexandria in space group P4/mmm, lies 12 meV per atom below the crystal.", "The magnetic order is undecided, since the lowest states are too close to rank with confidence. DFT often gives a metal weak moments that the real one lacks, so this one's may not be real."]}, "run_times": {"this_property": ["r²SCAN relaxation in a fixed cell, 3 runs (4 atoms, 12×12×12 k-mesh, spin-polarised, 1 step): 15 to 23 s each on 16 vCPUs (Intel Xeon), summing to 55 s."]}}